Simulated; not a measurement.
{"formula": "MoNi5", "space_group": "P-62m", "property": "electric field gradients and quadrupole couplings", "method": {"name": "r²SCAN", "program": "our DFT code", "known_error": "In our tests on 74 crystals, none a known magnet or with a U, 83 quadrupole couplings lay typically 10% from the measured ones, but small ones can be far off, and in four salts with nearly degenerate d orbitals Fe's Mössbauer splittings were mostly 1.6 to 3 times too large."}, "notes": ["The gradients are for atoms at rest. Vzz is the tensor's principal value of largest size. A coupling is the size of eQVzz/h, for the isotope's tabulated quadrupole moment Q (Stone, IAEA, INDC(NDS)-0833, 2021). A site's number counts its element's sites in the structure's order.", "The gradients are those of the magnetic state, whose order, uneven filling of the orbitals or slight distortion can give a site a gradient or an asymmetry that the structure's symmetry forbids. Where it makes a site's atoms differ, the largest is given. An NQR line leaves out the hyperfine field of that order, which would split it."], "caution": "Some of these results are doubtful; see the notes after them.", "values": {"sites": {"Mo": {"Vzz_1e21_V_per_m2": 3.48, "asymmetry": 0.0, "Vzz_axis": "along c", "isotope": "95Mo", "quadrupole_coupling_size_MHz": 1.85, "highest_NQR_line_MHz": 0.556}, "Ni1": {"Vzz_1e21_V_per_m2": -1.81, "asymmetry": 0.0, "isotope": "61Ni", "quadrupole_coupling_size_MHz": 7.09, "highest_NQR_line_MHz": 3.54}, "Ni2": {"Vzz_1e21_V_per_m2": -3.18, "asymmetry": 0.42, "isotope": "61Ni", "quadrupole_coupling_size_MHz": 12.4, "highest_NQR_line_MHz": 6.4}}}, "structure": {"cell": {"a": 4.36, "c": 4.076}, "sites": [["Mo", "1a", 0, 0, 0], ["Ni", "2c", "1/3", "2/3", 0], ["Ni", "3g", 0.3435, 0, 0.5]], "relaxed_in": "r²SCAN", "starting_structure": "a calculated one from the Alexandria database"}, "ground_state": {"method": "r²SCAN", "program": "our DFT code", "energy_above_hull_meV_per_atom": 44, "magnetic_order": "ferromagnetic", "kind_of_order_is_decided_in_this_method": false}, "notes_on_the_results": {"notes": ["By Löwdin's projections, Mo's d orbitals hold 5.45 electrons, and dxy + dx²−y² − (dxz + dyz)/2 − dz² is +0.13, with z along the axis of Vzz. These counts move charge from anions to cations, so they compare only between sites with like neighbours, and to about 0.03 electron. A positive imbalance makes Vzz more positive, but uneven p orbitals, which aren't counted, often outweigh it.", "The gradient at Ni1 and Ni2 is less sure than the known error says. In our repeats of gradients over 0.3 × 10²¹ V/m² that passed our other checks, our DFT code's and VASP's sizes differed by over a quarter at 17 of 48 sites of Ni and 12 of 44 of Ir, against 4% of all others.", "At Ni1 and Ni2, a coarser mesh of k-points may change the gradient by up to a quarter, or by 0.04 × 10²¹ V/m² where it is small.", "The remaining notes are on the crystal's structure and ground state.", "The magnetic order is undecided, since the lowest states are too close to rank with confidence. DFT often gives a metal weak moments that the real one lacks, so this one's may not be real."]}, "run_times": {"this_property": ["Our DFT code, r²SCAN single point with electric field gradients, 2 runs (6 atoms, spin-polarised): 40 s (3,600 k-points) and 97 s (7,220 k-points) on 16 vCPUs (AMD EPYC).", "Our DFT code, r²SCAN single point (6 atoms, 12×12×12 k-mesh, spin-polarised): 2.2 min on 4 vCPUs (AMD EPYC).", "Together these used 45 vCPU-minutes."]}}